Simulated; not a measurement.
{"formula": "RaMoO3", "space_group": "P4/mmm", "property": "band gap", "method": {"name": "HSE06, without phonons or spin–orbit coupling", "program": "dft", "known_error": "In our tests HSE06 left no gap in two magnets that are measured to have one of about 1 eV or more."}, "notes": ["The calculation keeps the crystal's symmetry, so it could miss a gap that needs orbitals or charges to order, or atoms to pair.", "Spin–orbit coupling, which is left out, can open a gap in a partly filled 4d or 5d shell.", "An atomic sphere holds only a third to three quarters of a 4d or 5d ion's spin.", "The remaining notes are on the crystal's structure and ground state.", "Nearly all the compounds of Ra from which the hull is built are copies of like elements' compounds, so a missing competing phase is likelier than usual.", "r²SCAN+U can choose the wrong magnetic order, or give one to a crystal that really has none.", "With a U, an order of the d orbitals can distort a crystal far more than it really does."], "caution": "Some of these results are doubtful; see the notes after them.", "values": {"band_gap_eV": 0.0, "sizes_of_the_largest_moments_within_atomic_spheres_μB": {"Mo": 0.98}}, "structure": {"cell": {"a": 4.184, "c": 4.01}, "sites": [["Ra", "1a", 0, 0, 0], ["Mo", "1d", 0.5, 0.5, 0.5], ["O", "1c", 0.5, 0.5, 0], ["O", "2e", 0, 0.5, 0.5]], "relaxed_in": "r²SCAN+U (U = 2.7 eV on Mo)", "starting_structure": "a guess, made by putting other elements into another crystal's structure, with its cell estimated from like compounds, by learned potentials and a fit to DFT's volumes"}, "ground_state": {"method": "r²SCAN+U", "program": "dft", "energy_above_hull_meV_per_atom": 15, "band_gap_eV": 0.0, "band_gap_with_spin_orbit_eV": 0.0, "magnetic_order": "antiferromagnetic"}, "notes_on_the_results": {"notes": ["Those differ slightly, which adds to the error of any difference between the runs, and can by itself fail a check.", "HSE06's state is the lower of two that were found with the d or f orbitals filled differently, by 1 meV per atom.", "The remaining notes are on the crystal's structure and ground state.", "The crystal's relaxation began in space group Pm-3m with 5 atoms in the primitive cell, and didn't keep that symmetry.", "The crystal lies 15 meV per atom above another structure of this formula, one built by analogy with a form of BaMoO₃, in space group I4/mmm.", "Against the structure on which the magnetic orders were first compared, the lowest one's relaxation strains the crystal by up to 3.0%.", "The crystal comes out as a metal with its U, which suits insulators: a U favours moments, and an order of charges or orbitals that would open a gap can be missed."]}, "run_times": {"this_property": ["HSE06 single point with band energies (10 atoms, 175 k-points, bands at 8 k-points, spin-polarised): 9.2 min on 32 vCPUs (Intel Xeon).", "PBEsol+U single point, 6 runs (10 atoms, 16 k-points, spin-polarised): 7 to 9 s each on 4 vCPUs (Intel Xeon), summing to 52 s.", "PBEsol+U search for the lowest filling of the orbitals (10 atoms, 16 k-points, spin-polarised, light settings): 3.1 min on 4 vCPUs (Intel Xeon).", "HSE06 single point with band energies (10 atoms, 175 k-points, bands at 8 k-points, spin-polarised): 68 s on 32 vCPUs (Intel Xeon).", "Together these used 5.7 vCPU-hours."]}}